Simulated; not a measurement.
{"material": "Ag(111) on Ta₂C(0001) (anti-CdI₂ structure)", "family": "metal films on conducting carbides and nitrides", "design": {"metal": "Ag(111)", "substrate": "Ta2C(0001)"}, "interface": "Ag(111) on Ta₂C(0001) (anti-CdI₂ structure)", "metal_structure": "fcc", "model": "A clean film on a clean face, at 0 K. It is strained to a common cell with at least six of its atoms to a layer, and never to a smaller one or a multiple of that, even where the two lattices match, so it usually meets the face at many different sites. The work of adhesion is the work to part them, or twice the metal's surface energy if that is less. The contact angle follows from it by the Young–Dupré equation.", "method": "r²SCAN+rVV10 with PAW at 450 eV, in the DFT code. The learned potential PET-MAD searched for the face's reconstruction and the film's placing, and DFT relaxed the lowest that it found, with the ceramic's lower half held and the film's outer layers rigid. There is no dipole correction. Each material's crystal and surface energy, and an insulator's band edges, were calculated once beforehand, and aren't among this design's timed runs.", "check_against_measurements": {"summary": "The work of adhesion was compared with published wetting, mostly read at second hand (Samsonov 1980, Xiao 1996, Nicholas 1998, Frage 2002, and others). Nearly all is of liquid drops, whose works were divided by 0.78, the median ratio of the liquids' measured tensions to the calculated surface energies. Only six pairs on these crystals were scored, too few for a verdict. Changes between Ag, Cu, Co and Ni on TiN were 0.89 J/m² off, against 1.68 for predicting none. The one change of substrate was 2.7 J/m² off, against a single doubtful angle for Co on ZrN, so the least change is supported only for a change of metal. On TiN and TiC, Ag, Cu, Co and Sn came out 0.5 to 1.2 J/m² too high. Pairs that reacted in the laboratory or were disputed were left out, though some are allowed here, such as Co on TiC. The angle was not scored, and the height is unchecked. Those six are all on the rock salt structure. Two that were found later, Cu on Mo₂C and Ag on Ti₂SnC, were missed by 0.1 and 0.2 J/m². The second was calculated to wet fully, so its value is just twice silver's surface energy. The other structures are unchecked, as are films of Sb, Bi and compounds.", "properties": {"work of adhesion": {"bar": "missed, with an error in a change of 1.30 J/m² where at most 0.45 was allowed, on 4 independent changes where 8 were needed", "least_change_taken_as_resolved": "1.5 J/m²"}}}, "known_limit": "The work to part is the strained film's, while the metal's surface energy is the unstrained one. The contact angle, the cap on the work of adhesion and any interface energy therefore mix the two, and may be biased where the strain changes the film's area by over 5%, as it does in this cell. The size of that bias wasn't calculated.", "work_of_adhesion_J_per_m2": 2.48, "work_to_part_J_per_m2": 3.24, "work_to_part_before_sides_relax_J_per_m2": 3.39, "work_to_part_by_PET_MAD_J_per_m2": 2.84, "given_back_as_sides_relax_J_per_m2": {"film": 0.13, "ceramic": 0.02}, "contact_angle_degrees": 0, "metal_surface_energy_J_per_m2": 1.24, "ceramic_surface_energy_mean_of_both_faces_J_per_m2": 3.41, "first_layer_above_highest_ceramic_atom_angstrom": 2.41, "first_layer_to_nearest_ceramic_atom": {"Ag–Ta": {"least_angstrom": 2.68, "mean_angstrom": 2.79, "film_atoms": 13, "film_atoms_near_the_least": 13, "near_means_within_angstrom": 0.35}, "Ag–C": {"least_angstrom": 3.69, "mean_angstrom": 3.81, "film_atoms": 13, "film_atoms_near_the_least": 12, "near_means_within_angstrom": 0.35}}, "in_the_top_angstrom_of_a_cell_of_the_bare_face": "1 Ta", "area_angstrom2": 100.1, "film_principal_strains": [0.0345, 0.0345], "angle_as_laid_between_film_shortest_in_plane_bond_and_face_shortest_repeat_degrees": 16.1, "k_mesh": [3, 3, 1], "crystals": ["Ta₂C is indexed in P-3m1, with a = 3.103 Å, c = 4.933 Å, as DFT relaxed it. It started from the Crystallography Open Database's entry 8101059, which PET-MAD relaxed first."], "structure_relaxed_by_PET_MAD": {"cell_angstrom": [[0.0, -10.748, 0.0], [9.308, -5.374, 0.0], [0.0, 0.0, 27.875]], "elements": ["Ta", "Ta", "Ta", "Ta", "Ta", "Ta", "Ta", "Ta", "Ta", "Ta", "Ta", "Ta", "C", "C", "C", "C", "C", "C", "C", "C", "C", "C", "C", "C", "Ta", "Ta", "Ta", "Ta", "Ta", "Ta", "Ta", "Ta", "Ta", "Ta", "Ta", "Ta", "Ta", "Ta", "Ta", "Ta", "Ta", "Ta", "Ta", "Ta", "Ta", "Ta", "Ta", "Ta", "C", "C", "C", "C", "C", "C", "C", "C", "C", "C", "C", "C", "Ta", "Ta", "Ta", "Ta", "Ta", "Ta", "Ta", "Ta", "Ta", "Ta", "Ta", "Ta", "Ag", "Ag", "Ag", "Ag", "Ag", "Ag", "Ag", "Ag", "Ag", "Ag", "Ag", "Ag", "Ag", "Ag", "Ag", "Ag", "Ag", "Ag", "Ag", "Ag", "Ag", "Ag", "Ag", "Ag", "Ag", "Ag", "Ag", "Ag", "Ag", "Ag", "Ag", "Ag", "Ag", "Ag", "Ag", "Ag", "Ag", "Ag", "Ag", "Ag", "Ag", "Ag", "Ag", "Ag", "Ag", "Ag", "Ag", "Ag", "Ag", "Ag", "Ag", "Ag"], "positions_angstrom": [[6.207, -12.541, 5.5], [4.656, -9.854, 5.5], [1.553, -9.854, 5.5], [6.207, -7.166, 5.5], [3.104, -7.166, 5.5], [0.001, -7.166, 5.5], [4.656, -4.479, 5.5], [1.553, -4.479, 5.5], [7.758, -9.854, 5.5], [3.104, -1.792, 5.5], [0.001, -1.792, 5.5], [7.758, -4.479, 5.5], [7.758, -13.436, 6.71], [6.206, -10.749, 6.71], [3.104, -10.749, 6.71], [7.758, -8.062, 6.71], [4.655, -8.062, 6.71], [1.552, -8.062, 6.71], [6.206, -5.375, 6.71], [3.104, -5.375, 6.71], [0.001, -5.375, 6.71], [4.655, -2.688, 6.71], [1.552, -2.688, 6.71], [0.001, -0.0, 6.71], [4.654, -11.644, 7.956], [3.103, -8.957, 7.956], [0.0, -8.957, 7.956], [4.654, -6.27, 7.956], [1.551, -6.27, 7.956], [7.757, -11.644, 7.956], [3.103, -3.583, 7.956], [0.0, -3.583, 7.956], [6.206, -8.957, 7.956], [1.551, -0.896, 7.956], [7.757, -6.27, 7.956], [6.206, -3.583, 7.956], [6.214, -12.542, 10.414], [4.66, -9.865, 10.406], [1.558, -9.848, 10.402], [6.208, -7.168, 10.392], [3.101, -7.161, 10.392], [0.002, -7.156, 10.414], [4.66, -4.473, 10.392], [1.539, -4.471, 10.406], [7.753, -9.855, 10.414], [3.104, -1.793, 10.402], [-0.001, -1.786, 10.402], [7.771, -4.467, 10.406], [7.775, -13.44, 11.685], [6.2, -10.759, 11.685], [3.107, -10.748, 11.662], [7.736, -8.064, 11.651], [4.642, -8.056, 11.628], [1.563, -8.036, 11.653], [6.216, -5.388, 11.629], [3.118, -5.358, 11.629], [9.307, -10.734, 11.686], [4.673, -2.703, 11.653], [1.552, -2.684, 11.662], [9.314, -5.372, 11.661], [4.627, -11.685, 12.909], [3.098, -8.948, 12.9], [9.368, -14.337, 12.908], [4.657, -6.268, 12.874], [1.592, -6.214, 12.898], [7.761, -11.648, 12.894], [3.114, -3.573, 12.898], [9.288, -8.908, 12.907], [6.146, -8.953, 12.898], [1.556, -0.893, 12.892], [7.761, -6.282, 12.899], [6.236, -3.639, 12.9], [6.288, -16.731, 15.317], [5.448, -13.287, 15.326], [5.072, -10.387, 15.34], [4.064, -18.532, 15.318], [3.633, -15.717, 15.318], [9.252, -17.338, 15.333], [8.033, -14.551, 15.344], [7.764, -11.589, 15.584], [7.473, -19.498, 15.324], [2.679, -12.849, 15.332], [11.37, -15.422, 15.333], [10.363, -23.552, 15.328], [10.184, -20.66, 15.341], [5.846, -18.26, 17.648], [5.173, -15.313, 17.647], [4.386, -12.346, 17.699], [3.664, -9.498, 17.683], [2.96, -17.379, 17.646], [8.814, -19.069, 17.699], [7.98, -16.218, 17.683], [7.229, -13.288, 17.748], [6.568, -21.05, 17.751], [11.644, -19.872, 17.684], [10.866, -16.99, 17.702], [10.087, -14.174, 17.704], [9.49, -21.985, 17.751], [5.374, -19.88, 20.022], [4.657, -16.986, 20.022], [3.941, -14.092, 20.022], [3.225, -11.199, 20.022], [2.509, -8.305, 20.022], [8.238, -20.707, 20.022], [7.522, -17.813, 20.022], [6.806, -14.919, 20.022], [6.09, -12.026, 20.022], [11.102, -21.534, 20.022], [10.386, -18.64, 20.022], [9.67, -15.746, 20.022], [8.954, -12.852, 20.022], [6.328, -16.573, 22.375], [5.612, -13.679, 22.375], [4.896, -10.785, 22.375], [4.18, -18.64, 22.375], [3.464, -15.746, 22.375], [9.192, -17.4, 22.375], [8.476, -14.506, 22.375], [7.76, -11.612, 22.375], [7.044, -19.467, 22.375], [2.748, -12.852, 22.375], [11.34, -15.333, 22.375], [10.624, -23.187, 22.375], [9.908, -20.294, 22.375]]}, "structure_relaxed_by_DFT": {"cell_angstrom": [[0.0, -10.748, 0.0], [9.308, -5.374, 0.0], [0.0, 0.0, 27.875]], "elements": ["Ta", "Ta", "Ta", "Ta", "Ta", "Ta", "Ta", "Ta", "Ta", "Ta", "Ta", "Ta", "C", "C", "C", "C", "C", "C", "C", "C", "C", "C", "C", "C", "Ta", "Ta", "Ta", "Ta", "Ta", "Ta", "Ta", "Ta", "Ta", "Ta", "Ta", "Ta", "Ta", "Ta", "Ta", "Ta", "Ta", "Ta", "Ta", "Ta", "Ta", "Ta", "Ta", "Ta", "C", "C", "C", "C", "C", "C", "C", "C", "C", "C", "C", "C", "Ta", "Ta", "Ta", "Ta", "Ta", "Ta", "Ta", "Ta", "Ta", "Ta", "Ta", "Ta", "Ag", "Ag", "Ag", "Ag", "Ag", "Ag", "Ag", "Ag", "Ag", "Ag", "Ag", "Ag", "Ag", "Ag", "Ag", "Ag", "Ag", "Ag", "Ag", "Ag", "Ag", "Ag", "Ag", "Ag", "Ag", "Ag", "Ag", "Ag", "Ag", "Ag", "Ag", "Ag", "Ag", "Ag", "Ag", "Ag", "Ag", "Ag", "Ag", "Ag", "Ag", "Ag", "Ag", "Ag", "Ag", "Ag", "Ag", "Ag", "Ag", "Ag", "Ag", "Ag"], "positions_angstrom": [[6.207, -12.541, 5.5], [4.656, -9.854, 5.5], [1.553, -9.854, 5.5], [6.207, -7.166, 5.5], [3.104, -7.166, 5.5], [0.001, -7.166, 5.5], [4.656, -4.479, 5.5], [1.553, -4.479, 5.5], [7.758, -9.854, 5.5], [3.104, -1.792, 5.5], [0.001, -1.792, 5.5], [7.758, -4.479, 5.5], [7.758, -13.436, 6.71], [6.206, -10.749, 6.71], [3.104, -10.749, 6.71], [7.758, -8.062, 6.71], [4.655, -8.062, 6.71], [1.552, -8.062, 6.71], [6.206, -5.375, 6.71], [3.104, -5.375, 6.71], [0.001, -5.375, 6.71], [4.655, -2.688, 6.71], [1.552, -2.688, 6.71], [0.001, -0.0, 6.71], [4.654, -11.644, 7.956], [3.103, -8.957, 7.956], [0.0, -8.957, 7.956], [4.654, -6.27, 7.956], [1.551, -6.27, 7.956], [7.757, -11.644, 7.956], [3.103, -3.583, 7.956], [0.0, -3.583, 7.956], [6.206, -8.957, 7.956], [1.551, -0.896, 7.956], [7.757, -6.27, 7.956], [6.206, -3.583, 7.956], [6.212, -12.547, 10.442], [4.661, -9.872, 10.428], [1.56, -9.85, 10.422], [6.209, -7.169, 10.414], [3.1, -7.167, 10.414], [0.002, -7.158, 10.443], [4.654, -4.475, 10.414], [1.532, -4.475, 10.429], [7.75, -9.858, 10.442], [3.101, -1.8, 10.422], [-0.006, -1.787, 10.422], [7.77, -4.466, 10.428], [7.768, -13.441, 11.698], [6.201, -10.76, 11.7], [3.11, -10.754, 11.667], [7.734, -8.063, 11.661], [4.646, -8.06, 11.634], [1.564, -8.041, 11.665], [6.21, -5.385, 11.633], [3.11, -5.366, 11.634], [9.303, -10.74, 11.703], [4.666, -2.708, 11.664], [1.541, -2.69, 11.668], [9.31, -5.367, 11.666], [4.629, -11.687, 12.902], [3.098, -8.952, 12.888], [9.361, -14.336, 12.902], [4.655, -6.268, 12.861], [1.593, -6.22, 12.9], [7.756, -11.654, 12.907], [3.109, -3.577, 12.888], [9.281, -8.913, 12.903], [6.144, -8.949, 12.897], [1.552, -0.895, 12.875], [7.756, -6.282, 12.888], [6.227, -3.644, 12.899], [6.283, -16.766, 15.268], [5.472, -13.269, 15.301], [5.03, -10.36, 15.304], [4.023, -18.514, 15.268], [3.664, -15.694, 15.272], [9.262, -17.397, 15.282], [8.025, -14.598, 15.31], [7.76, -11.576, 15.581], [7.465, -19.512, 15.303], [2.725, -12.805, 15.278], [11.303, -15.398, 15.28], [10.326, -23.537, 15.305], [10.224, -20.639, 15.308], [5.834, -18.262, 17.576], [5.181, -15.32, 17.578], [4.386, -12.344, 17.641], [3.647, -9.491, 17.608], [2.96, -17.37, 17.576], [8.82, -19.073, 17.642], [7.979, -16.236, 17.608], [7.235, -13.298, 17.686], [6.552, -21.045, 17.692], [11.66, -19.862, 17.61], [10.867, -16.991, 17.628], [10.084, -14.178, 17.646], [9.497, -21.974, 17.692], [5.375, -19.881, 19.915], [4.659, -16.987, 19.915], [3.943, -14.093, 19.915], [3.227, -11.199, 19.915], [2.511, -8.305, 19.915], [8.239, -20.707, 19.915], [7.523, -17.814, 19.915], [6.807, -14.92, 19.915], [6.091, -12.026, 19.915], [11.103, -21.534, 19.915], [10.387, -18.64, 19.915], [9.671, -15.746, 19.915], [8.955, -12.853, 19.915], [6.33, -16.573, 22.268], [5.614, -13.68, 22.268], [4.898, -10.786, 22.268], [4.182, -18.64, 22.268], [3.466, -15.746, 22.268], [9.194, -17.4, 22.268], [8.478, -14.506, 22.268], [7.762, -11.612, 22.268], [7.046, -19.467, 22.268], [2.75, -12.853, 22.268], [11.342, -15.333, 22.268], [10.626, -23.188, 22.268], [9.91, -20.294, 22.268]]}, "work_of_adhesion_is_capped": "The calculated work to part is larger than the metal's own work of cohesion, so the work of adhesion is the latter. The work to part is the interface's, and a margin of under about 0.1 J/m² doesn't settle which would break first.", "run_times": ["search of a film's placings with PET-MAD (124 atoms): 43 s on 16 vCPUs (Intel Xeon).", "r²SCAN+rVV10 relaxation of a slab, 5 runs (52 to 124 atoms): 65 to 385 s each on 16 vCPUs (AMD EPYC)."]}